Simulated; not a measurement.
{"formula": "MgRh2Sn4", "space_group": "R-3m", "property": "relaxed structure and formation energy", "method": {"name": "r²SCAN", "program": "dft", "known_error": "On alloys and other crystals with few anions or none in our tests, it missed measured formation enthalpies by 0.05 eV per atom and volumes by 1.5% on average. Its competing phases and elements may have used any of our builds. Put on one zero, their energies agreed within 0.13 meV per atom in nine of ten, but about one magnetic run in fifty ended in another state."}, "notes": ["A learned potential took the relaxation's first steps, and DFT finished it. No distortion of lower symmetry was looked for, except any that an order of spins or orbitals brings, so the crystal may be unstable against one.", "The values with spin–orbit coupling rest on a further run, with no atom moved. All the others leave it out.", "The hull is built from a list of measured and predicted phases of these elements, in the same method. Most of those were relaxed by a learned potential and then loosely by DFT, which in a few left the potential's cell as it was.", "In our tests the cohesive energies of 22 transition metals missed by 0.4 eV per atom on average, and a compound carries its elements' errors in proportion.", "The states at the Fermi level are averaged over about 0.1 eV.", "A label such as Sn1 counts that element's sites, in the structure's order.", "The formation energy is relative to hcp Mg, fcc Rh and grey Sn.", "Our list of phases has no other structure of this formula, so none was compared.", "r²SCAN puts grey tin, the reference for Sn, about 0.1 eV per atom too far below white tin, the metal (against the real difference in Mehl et al., arXiv:2010.07168). So a metal's formation energy can be about 0.1 eV too high for each Sn atom, as our fit to measured intermetallics also finds, with a wide scatter. That changes its energy above the hull only where elemental Sn is a competing phase."], "values": {"formation_energy_eV_per_atom": -0.377, "energy_above_hull_meV_per_atom": 27, "cohesive_energy_eV_per_atom": 4.04, "band_gap_eV": 0.0, "states_at_fermi_level_per_eV_per_atom": 0.42, "unenhanced_sommerfeld_coefficient_mJ_per_K2_per_mol_of_atoms": 0.98, "density_g_per_cm3": 7.64, "volume_Å3_per_atom": 21.9, "magnetic_order": "none", "formation_energy_with_spin_orbit_eV_per_atom": -0.374, "band_gap_with_spin_orbit_eV": 0.0, "states_at_fermi_level_with_spin_orbit_per_eV_per_atom": 0.42, "dimensions_of_bonding": 3, "is_polar": false, "nearest_neighbours_Å": {"Rh–Sn": 2.71, "Mg–Rh": 2.72}, "neighbours": {"Mg": "2 Rh at 2.72 Å (180° apart) and 6 Sn at 3.07 Å", "Rh": "7 Sn (3 at 2.71, 3 at 2.72 and 1 at 2.78 Å) and 1 Mg at 2.72 Å", "Sn1": "4 Rh (3 at 2.71 and 1 at 2.78 Å) and 6 Sn (3 at 3.13 and 3 at 3.19 Å)", "Sn2": "3 Rh at 2.72 Å, 3 Mg at 3.07 Å and 3 Sn at 3.19 Å"}, "lowest_mixture_of_other_formulas": [{"formula": "MgRhSn2", "space_group": "Cmcm", "share_of_atoms": 0.571, "formation_energy_eV_per_atom": -0.402, "structure_is_by_analogy": true}, {"formula": "RhSn2", "space_group": "Fm-3m", "share_of_atoms": 0.429, "formation_energy_eV_per_atom": -0.407, "structure_is_by_analogy": true}], "energy_above_that_mixture_meV_per_atom": 27}, "structure": {"cell": {"a": 4.395, "c": 27.497}, "sites": [["Mg", "3a", 0, 0, 0], ["Rh", "6c", 0, 0, 0.0989], ["Sn", "6c", 0, 0, 0.2], ["Sn", "6c", 0, 0, 0.3965]], "relaxed_in": "r²SCAN", "before_relaxation": {"source": "a calculated one from the Alexandria database", "space_group": "R-3m", "cell": {"a": 4.435, "c": 27.623}, "sites": [["Mg", "3a", 0, 0, 0], ["Rh", "6c", 0, 0, 0.0986], ["Sn", "6c", 0, 0, 0.2004], ["Sn", "6c", 0, 0, 0.3955]]}}, "notes_on_the_results": {"notes": ["The relaxed crystal is itself among the listed phases, one from Alexandria.", "No moments survive from a start with parallel spins."]}, "run_times": {"relaxation_and_ground_state": ["The learned potential PET-MAD, first guess at the structure, which DFT may not use (7 atoms): 13 s on 4 vCPUs (AMD EPYC).", "r²SCAN single point, 4 runs (7 atoms): from 8 s (64 k-points, spin-polarised) to 15 s (256 k-points, spin-polarised, light settings) on 4 vCPUs (AMD EPYC), summing to 47 s.", "r²SCAN relaxation (7 atoms, 338 k-points, 5 steps): 8 s on 16 vCPUs (AMD EPYC).", "r²SCAN single point with band energies (7 atoms, 392 k-points, bands at 156 k-points): 21 s on 4 vCPUs (AMD EPYC).", "r²SCAN single point with density of states (7 atoms, 196 k-points, 1,568-point k-mesh for the density of states): 15 s on 4 vCPUs (AMD EPYC).", "r²SCAN+SOC single point with density of states (7 atoms, 196 k-points, 1,568-point k-mesh for the density of states): 17 s on 16 vCPUs (AMD EPYC).", "Together these used 13 vCPU-minutes."]}}